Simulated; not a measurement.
{"formula": "Na8TiAs4", "space_group": "Fd-3m", "property": "infrared spectrum", "method": {"name": "r²SCAN, from the harmonic vibrations at Γ and the Born charges", "program": "dft", "known_error": "In our tests of r²SCAN on 200 measured infrared and Raman lines of 41 crystals, half of the frequencies were within 1.6% and nine in ten within 7%, soft ones worst, but no intensity was compared with a measurement."}, "notes": ["The lines are at their harmonic, transverse frequencies. Stability away from Γ wasn't calculated. Only some are described one by one, mostly the strongest. Intensities are areas, averaged over directions and for a mole of the formula as it's written. A relative one has the largest as 100, and is null where symmetry forbids the line. Only the main shares of the kinetic energy are given. A line with no motion named may still stretch bonds.", "The remaining notes are on the crystal's structure and ground state.", "The gap in r²SCAN is typically 20 to 30% too narrow, by our tests."], "structure": {"origin_choice": 2, "cell": {"a": 13.717}, "sites": [["Na", "16c", 0, 0, 0], ["Na", "48f", 0.4039, 0.125, 0.125], ["Ti", "8a", 0.125, 0.125, 0.125], ["As", "32e", 0.23, 0.23, 0.23]], "relaxed_in": "r²SCAN", "starting_structure": "a calculated one from the Materials Project"}, "values": {"infrared_active_lines": 7, "strongest_line_cm-1": 194, "its_intensity_km_per_mol": 1427, "total_intensity_km_per_mol": 2041, "highest_polar_longitudinal_frequency_cm-1": 319, "lines": [{"frequency_cm-1": 80, "symmetry": "T1g", "relative_intensity": null, "raman_active": false, "kinetic_energy": "As 77%, Na 23%", "motion": "turns TiAs₄ groups"}, {"frequency_cm-1": 96, "symmetry": "T1u", "relative_intensity": 8, "raman_active": false, "kinetic_energy": "Na 91%"}, {"frequency_cm-1": 110, "symmetry": "T1u", "relative_intensity": 19, "raman_active": false, "kinetic_energy": "Na 77%"}, {"frequency_cm-1": 131, "symmetry": "T1u", "relative_intensity": 5, "raman_active": false, "kinetic_energy": "As 78%, Na 21%", "motion": "bends TiAs₄ groups"}, {"frequency_cm-1": 151, "symmetry": "T1u", "relative_intensity": 2, "raman_active": false, "kinetic_energy": "Na 86%"}, {"frequency_cm-1": 194, "symmetry": "T1u", "relative_intensity": 100, "raman_active": false, "kinetic_energy": "Na 78%, As 19%"}, {"frequency_cm-1": 208, "symmetry": "T1u", "relative_intensity": 3, "raman_active": false, "kinetic_energy": "Na 94%"}, {"frequency_cm-1": 317, "symmetry": "T1u", "relative_intensity": 6, "raman_active": false, "kinetic_energy": "Ti 68%, Na 18%", "motion": "stretches Ti–As antisymmetrically"}], "all_absorbing_lines_cm-1": [96, 110, 131, 151, 194, 208, 317], "their_relative_intensities": [8, 19, 5, 2, 100, 3, 6]}, "ground_state": {"method": "r²SCAN", "program": "dft", "energy_above_hull_meV_per_atom": 0, "magnetic_order": "none"}, "notes_on_the_results": {"notes": ["By symmetry, the optical modes are 2A1g + 2Eg + 6T2g, seen in Raman spectra alone; 7T1u, seen in infrared spectra alone; and 3A2u + 3Eu + 3T1g + 4T2u, seen in neither.", "The Born charges, as means over directions and each element's atoms, are 0.96 for Na, 0.95 for Ti and −2.16 for As. A flat surface's strongest phonon polariton, at which the permittivity is −1, lies at 224 cm⁻¹."]}, "run_times": {"this_property": ["r²SCAN DFPT Γ-point phonons, permittivity and Born charges with their ground state (26 atoms, 3×3×3 k-mesh, 6×6×6 k-mesh for the field's response in a reduced basis): 22 min on 16 vCPUs (Intel Xeon)."]}}